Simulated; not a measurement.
{"formula": "Sr2RhSbO6", "space_group": "P2_1/c", "property": "point defect", "of": {"defect": "O vacancy", "site": ["O", "4e", 0.253, 0.7211, 0.464]}, "method": {"name": "HSE06 supercell at one k-point, with the atoms held where r²SCAN left them after a search in PBEsol, and corrected for its size", "program": "VASP 6.6.1, with our DFT code for the band gap and the permittivities, and pydefect 0.10.1 for the correction", "known_error": "Seven anion vacancies' levels were 0.5 eV from measured ones on average."}, "notes": ["This method has missed carriers that trap themselves on low-spin Co in its oxides, so it may miss one on Rh here, and a level near a band edge may in truth be deeper.", "Each charge's spin was chosen at a k-point that splits degenerate levels, and in PBEsol unless another came close there, so a higher one may be the true one."], "caution": "Some of these results are doubtful; see the notes after them.", "structure": {"cell": {"a": 5.649, "b": 5.61, "c": 9.743, "beta": 125.35}, "sites": [["Sr", "4e", 0.2438, 0.0292, 0.7491], ["Rh", "2a", 0, 0, 0], ["Sb", "2d", 0.5, 0, 0.5], ["O", "4e", 0.1867, 0.2125, 0.464], ["O", "4e", 0.253, 0.7211, 0.464], ["O", "4e", 0.3238, 0.0086, 0.255]], "relaxed_in": "r²SCAN", "starting_structure": "a calculated one from the Alexandria database"}, "values": {"host_band_gap_eV": 2.03, "stable_charges": [1, 0, -1], "transition_levels": [{"charges": "+1/0", "above_valence_band_eV": 0.27, "below_conduction_band_eV": 1.76}, {"charges": "0/-1", "above_valence_band_eV": 1.5, "below_conduction_band_eV": 0.53}]}, "ground_state": {"method": "r²SCAN", "program": "our DFT code", "energy_above_hull_meV_per_atom": 19, "magnetic_order": "none"}, "notes_on_the_results": {"notes": ["Charges from +2 to −2 were calculated, in a supercell of 80 atoms whose images lie 11.2 Å apart. There, at one mean-value k-point, away from Γ, VASP relaxed 14 defect structures with PBEsol, and then, with r²SCAN, the best at each charge that the defect held. A relaxation stops, often at its first step in the second functional, once it is predicted to gain under 4 meV more in the first or 8 meV in the second, and that gain is counted. One that runs out of steps may have up to 50 meV left. The size correction (after Kumagai and Oba) uses a static permittivity of 14.4 to 15.7 by axis. Of three sites it is on the one that is lowest at a charge of +2, by 0.07 and 0.10 eV in PBEsol. Its other charges were started only there, and on another site its levels may differ.", "VASP then ran HSE06 on four of the defect's structures and on the perfect cell, with the atoms held. Those are the states that were stable in r²SCAN or might become so, and the hybrid hasn't tested any other charge. The valence-band top is the perfect cell's highest level, moved by r²SCAN's step from its k-point to the true top, and the gap of 2.0 eV is HSE06's by our DFT code. These values leave out spin–orbit coupling, which narrows the ground state's gap by 0.04 eV.", "As the Fermi level rises through the gap, the defect's charge goes from +1 to 0, then −1. (+1/0) lies 0.27 eV above the valence-band top and 1.76 eV below the conduction-band bottom. (0/−1) lies 1.50 eV above the valence-band top and 0.53 eV below the conduction-band bottom.", "Counting from the valence-band top, the study from r²SCAN's energies, in the same gap, has (+1/0) at 0.56 eV; (0/−1) at 1.72 eV. Not all of that study's levels are settled.", "At a charge of +1, with three unpaired electrons and 54% of the atoms' spin on one Rh, its nearest Sb (at first 1.99 Å away) moves by under 0.05 Å on average, and its nearest Rh (at first 2.07 Å away) moves about 0.05 Å inwards. At a charge of 0, its nearest Sb (at first 1.99 Å away) moves about 0.1 Å inwards, and its nearest Rh (at first 2.07 Å away) moves about 0.15 Å inwards. At a charge of −1, with one unpaired electron and 68% of the atoms' spin on one Rh, its nearest Sb (at first 1.99 Å away) moves about 0.15 Å inwards, and its nearest Rh (at first 2.07 Å away) moves about 0.2 Å inwards.", "At a charge of +1, HSE06 leaves a force of 0.9 eV/Å, net of any in the perfect cell, on an atom, so that state might gain up to some tenths of an eV by relaxing.", "The remaining notes are on the crystal's structure and ground state.", "In our tests on compounds of Rh, Ir, Pd, Pt or Au with oxygen or a halogen, so narrow a gap in r²SCAN was typically 45 to 65% narrower than HSE06's, which may itself be too wide."]}, "run_times": {"this_property": ["Our DFT code, r²SCAN single point (20 atoms, 36 k-points): 11 s on 4 vCPUs (Intel Xeon).", "Our DFT code, HSE06 single point with band energies (20 atoms, 75 k-points, bands at 1 k-point): 3.1 min on 16 vCPUs (Intel Xeon).", "Our DFT code, r²SCAN single point with band energies (20 atoms, 80 k-points, bands at 4 k-points): 16 s on 4 vCPUs (Intel Xeon).", "Our DFT code, r²SCAN DFPT Γ-point phonons, permittivity and Born charges with their ground state (20 atoms, 96 k-points, further k-points of its own for the field's response): 2.6 min on 16 vCPUs (Intel Xeon).", "pydefect, finite-size charge corrections, 17 runs: 2 to 4 s each on 4 vCPUs, summing to 44 s.", "Its runs, timed or not, include those on the perfect crystal, and the semilocal search for the defect's structures."]}}